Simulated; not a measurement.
{"formula": "NaSrP", "space_group": "P-62m", "property": "phonon spectrum", "method": {"name": "harmonic phonons by finite displacements in r²SCAN+rVV10", "program": "The DFT code for the forces and phonopy 4.13 for the interpolation, with our own scripts for the force constants and sums", "known_error": "In our tests of r²SCAN on insulators without moments, the highest optical frequency at Γ, without any longitudinal shift, was typically 1.3% from the measured one (91 crystals) and the entropy at 298 K 1.2% (62), with nine in ten within about 6 and 4%, but one soft polar mode was 30% too low."}, "notes": ["The force constants are from frozen waves at 6 distinct wavevectors, on a superlattice that is at least 15 Å across.", "The LO–TO splitting is from Born charges and ε∞ found by perturbation theory with r²SCAN.", "The optical frequencies at Γ are without the shift of the longitudinal modes.", "The sums over the modes are given whether or not the crystal survives to each temperature, and leave out anharmonicity and thermal expansion.", "An instability between the calculated wavevectors could be missed, as could a weak one to a uniform strain.", "The Debye temperature is that of a Debye spectrum with the same mean frequency, and can lie far from the usual one, which rests on the sound waves.", "The dispersion's lines are in the reciprocal axes of the conventional cell, and run from Γ up to the wave that doubles the primitive cell. A point with * is interpolated, which is least sure for the lowest branches, and can make a real mode imaginary. At ζ = 0 the longitudinal modes have their shift for that direction.", "The remaining notes are on the crystal's structure and ground state.", "The gap in r²SCAN+rVV10 is typically 20 to 30% too narrow, by our tests."], "structure": {"cell": {"a": 7.631, "c": 4.47}, "sites": [["Na", "3f", 0.2417, 0, 0], ["Sr", "3g", 0.5848, 0, 0.5], ["P", "1b", 0, 0, 0.5], ["P", "2c", "1/3", "2/3", 0]], "relaxed_in": "r²SCAN+rVV10", "starting_structure": "a calculated one from the Materials Project"}, "values": {"has_imaginary_modes": false, "highest_frequency_cm-1": 291, "optical_frequencies_at_gamma_cm-1": [93, 93, 93, 111, 111, 125, 143, 143, 154, 168, 170, 186, 187, 187, 190, 190, 198, 198, 210, 210, 228, 231, 231, 252], "highest_longitudinal_frequency_at_gamma_cm-1": 291, "frequencies_at_zone_boundary_cm-1": {"M": [61, 72, 73, 77, 89, 91, 108, 110, 132, 137, 141, 144, 148, 166, 168, 168, 187, 189, 191, 201, 212, 216, 219, 237, 252, 260, 266], "L": [79, 87, 90, 93, 98, 99, 103, 104, 114, 138, 157, 160, 168, 170, 172, 187, 201, 204, 207, 208, 214, 216, 216, 225, 232, 234, 264], "A": [84, 84, 90, 90, 97, 97, 97, 133, 141, 146, 146, 160, 165, 165, 186, 186, 192, 194, 199, 199, 201, 217, 217, 219, 219, 255, 272]}, "dispersion_cm-1": {"(ζ, 0, 0)": {"ζ = 0": [0, 0, 0, 93, 93, 93, 111, 112, 125, 143, 154, 156, 168, 170, 186, 187, 187, 190, 190, 198, 206, 210, 228, 231, 231, 252, 276], "ζ = 1/4*": [37, 41, 61, 86, 89, 92, 103, 117, 130, 142, 147, 149, 164, 168, 169, 176, 188, 189, 191, 202, 208, 213, 223, 235, 245, 252, 273], "ζ = 1/2": [61, 72, 73, 77, 89, 91, 108, 110, 132, 137, 141, 144, 148, 166, 168, 168, 187, 189, 191, 201, 212, 216, 219, 237, 252, 260, 266]}, "(ζ, ζ, 0)": {"ζ = 0": [0, 0, 0, 93, 93, 93, 111, 112, 125, 143, 154, 156, 168, 170, 186, 187, 187, 190, 190, 198, 206, 210, 228, 231, 231, 252, 276], "ζ = 1/3*": [70, 70, 76, 79, 79, 81, 122, 125, 125, 136, 136, 139, 143, 168, 168, 180, 180, 190, 190, 199, 204, 216, 216, 252, 254, 254, 264], "ζ = 1/2": [61, 72, 73, 77, 89, 91, 108, 110, 132, 137, 141, 144, 148, 166, 168, 168, 187, 189, 191, 201, 212, 216, 219, 237, 252, 260, 266]}, "(0, 0, ζ)": {"ζ = 0": [0, 0, 0, 93, 93, 93, 111, 111, 125, 143, 143, 154, 170, 186, 187, 187, 190, 190, 198, 198, 210, 210, 224, 228, 231, 231, 291], "ζ = 1/4": [58, 58, 92, 92, 94, 96, 106, 106, 128, 135, 135, 172, 174, 186, 186, 188, 190, 190, 199, 199, 210, 210, 221, 224, 224, 235, 285], "ζ = 1/2": [84, 84, 90, 90, 97, 97, 97, 133, 141, 146, 146, 160, 165, 165, 186, 186, 192, 194, 199, 199, 201, 217, 217, 219, 219, 255, 272]}}, "density_of_states": {"bin_width_cm-1": 20, "percent_of_modes": [0, 0, 1, 5, 16, 7, 7, 8, 10, 13, 17, 6, 5, 3, 0]}, "mean_frequency_cm-1": 162, "mean_frequency_by_element_cm-1": {"Na": 182, "Sr": 107, "P": 198}, "debye_temperature_of_the_mean_frequency_K": 311, "widest_gap_cm-1": 0, "zero_point_energy_meV_per_atom": 30.2, "vibrational_free_energy_meV_per_atom": {"50 K": 30, "100 K": 26, "200 K": 7, "298 K": -23, "600 K": -157, "1000 K": -395}, "vibrational_entropy_J_per_K_mol_atoms": {"50 K": 3.1, "100 K": 11.0, "200 K": 24.5, "298 K": 33.7, "600 K": 50.6, "1000 K": 63.2}, "isochoric_heat_capacity_J_per_K_mol_atoms": {"50 K": 7.0, "100 K": 16.1, "200 K": 22.1, "298 K": 23.6, "600 K": 24.6, "1000 K": 24.8}, "isochoric_specific_heat_at_298_K_J_per_g_K": 0.499, "mean_on_site_force_constant_N_per_m": {"Na": 47, "Sr": 67, "P": 75}, "rms_displacement_along_one_axis_at_298_K_Å": {"Na": 0.118, "Sr": 0.101, "P": 0.096}, "rms_displacement_along_one_axis_at_0_K_Å": {"Na": 0.066, "Sr": 0.045, "P": 0.055}, "rms_displacement_by_axis_at_298_K_Å": {"Na": {"c": 0.114, "perpendicular to c": 0.119}, "Sr": {"c": 0.102, "perpendicular to c": 0.101}, "P": {"c": 0.091, "perpendicular to c": 0.098}}}, "ground_state": {"method": "r²SCAN+rVV10", "program": "dft", "energy_above_hull_meV_per_atom": 0, "magnetic_order": "none"}, "notes_on_the_results": {"notes": ["The zone's boundary is listed only where a wave doubles the cell. The softest mode there has 83% of its kinetic energy on Sr and 11% on P, and moves the atoms mostly perpendicular to c. Sr moves furthest.", "The spectrum has no gap wider than 6 cm⁻¹."]}, "run_times": {"this_property": ["r²SCAN+rVV10 single point (9 atoms, 128 k-points): 15 s on 4 vCPUs (AMD EPYC).", "r²SCAN+rVV10 single point, 39 runs: from 9 s (9 atoms, 128 k-points) to 36 s (36 atoms, 32 k-points) on 16 vCPUs (AMD EPYC), summing to 12 min.", "r²SCAN DFPT permittivity and Born charges with their ground state (9 atoms, 96 k-points, 225-point k-mesh for the density and further k-points of its own for the field's response): 23 s on 16 vCPUs (AMD EPYC).", "phonopy, phonon spectrum and thermal properties from given force constants (9 atoms): 3 s on 4 vCPUs (AMD EPYC).", "phonopy, phonon density of states from given force constants (9 atoms): 2 s on 4 vCPUs (AMD EPYC).", "phonopy, phonon dispersion from given force constants (9 atoms): 3 s on 4 vCPUs (AMD EPYC).", "Together these used 3.4 vCPU-hours."]}}